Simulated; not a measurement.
{"what": "The least recoil energy that knocks O off a surface, as in sputtering and in the ion step of plasma atomic layer etching", "surface": "bare rutile SnO₂(110)", "kick": "It's given to the O atom, 25° from the outward normal, towards one azimuth that was drawn at random from those with no atom straight ahead.", "series": "Other records change the material, its ending, the modifier, its coverage, the kicked atoms or the angle.", "method": "Born–Oppenheimer molecular dynamics in plane-wave PAW DFT, with r²SCAN in VASP, a cutoff of 400 eV and no dipole correction. It has Γ alone, Gaussian smearing of 0.08 eV, whose free energy it follows, and the PAW files O and Sn_d.", "search": "The kicked atoms are given one common velocity, and the rest start still, at 0 K. Velocity Verlet moves them on VASP's forces, with no thermostat and a time step that keeps each move under about 0.1 Å. As bonds stretch, the electrons are solved again from spin-polarised starts, and a lower state is taken. A trial near the threshold then goes back to about where that state became the lower. The energy that it still gains is added to the outward motion of the kicked atoms and their ligands. A trial ends once the leading atom has turned back, or has come clear, with whatever it carries, by 2.5 Å more than the covalent radii's sum and at least 4 Å, or by 0.8 Å less once it's over the whole slab and pulled by under 0.2 eV/Å. One that does neither in 1.6 ps or 700 steps, or that nears the slab's next image, counts as not leaving. One that is clear counts as leaving if it has energy to spare. That is its kinetic energy along the normal, less the binding that remains and the numerical drift of the total energy, of which a hot molecule, or one with atoms that weren't kicked, is charged only its rise's share. The binding comes from the slab and the fragment calculated apart, each neutral and as it stands. Kicks are tried until one that takes it off and one that doesn't lie within 6%. That assumes that a stronger kick never does less, which can fail where the atom runs into others or can take them with it. Where that seemed likely, a weaker kick was tried too.", "limits": "This is one site and one direction, and counts only the first flight. What leaves is taken to be neutral, and the electrons stay in their lowest state that was found. Their total spin is free to change, which a real flight may be too quick for, and would then cost more. There are no vibrations, which would spread the threshold, and no spin–orbit coupling, which would lower it for a heavy open-shell atom. It isn't the ion energy at which sputtering begins, since an ion passes on only part of its energy, and that has to be turned outwards.", "check_against_measurements": "Three thresholds in r²SCAN were checked against electron-beam damage. A threshold's largest part is the energy to free an atom, which was checked by 24 elements' cohesive energies, without zero-point or spin–orbit terms. In r²SCAN those are a mean of 0.36 eV (6%) off, and the differences between elements 0.51 eV (25%), of which 94% have the right sign. The three thresholds meet the marks that were set beforehand, and those differences miss theirs, of 20%. Neither check has a surface of this sort, so it's unchecked.", "slab": "Sn₄₈O₉₆, over 129 Å². The slab was cut from the bulk crystal, with 4 trilayers, of which the lowest 2 are held. Its back is bare and relaxed. Binding on this face changes with the number of layers. On the bare slab, split water is bound about 0.1 eV (6%) more weakly than with five or six. Its lattice is r²SCAN+rVV10's, from our DFT code. Its free atoms were relaxed in r²SCAN in VASP, to a largest force of 0.03 eV/Å.", "the_kicked_atoms": {"about": "In r²SCAN, before the kick. Bonds are judged by distance, up to 1.25 times the covalent radii's sum, but none is counted between a compound's cations, and only one for an H on a non-metal. Bader's charges scatter by about 0.1 e between like atoms.", "kicked_mass_Da": 16.0, "depth_of_the_O_under_the_highest_atom_Å": 0.0, "bonds_to_the_rest_Å": {"O–Sn": [1.98, 1.98]}, "Bader_charges_e": {"the_kicked_O": -1.19, "mean_of_the_atoms_that_hold_it": {"Sn": 2.51}}, "the_slab's_gap_on_these_k_points_eV": 1.42}, "trials_in_r²SCAN": [{"kick_eV": 6.222, "outcome": "the O turned back", "after_fs": 215, "steps_calculated": 89, "highest_rise_Å": 2.51, "gained_by_changes_of_spin_state_eV": 0.13, "drift_of_the_total_energy_%_of_the_kick": 1.2}, {"kick_eV": 6.564, "outcome": "O leaves", "after_fs": 105, "steps_calculated": 49, "highest_rise_Å": 3.03, "kinetic_energy_along_the_normal_eV": 0.21, "binding_that_remains_eV": 0.05, "spare_eV": 0.16, "gained_by_changes_of_spin_state_eV": 0.15, "drift_of_the_total_energy_%_of_the_kick": 0.0}, {"kick_eV": 7.056, "outcome": "O leaves", "after_fs": 73, "steps_calculated": 43, "highest_rise_Å": 2.94, "kinetic_energy_along_the_normal_eV": 0.58, "binding_that_remains_eV": 0.07, "spare_eV": 0.54, "gained_by_changes_of_spin_state_eV": 0.12, "drift_of_the_total_energy_%_of_the_kick": -0.3}, {"kick_eV": 8.866, "outcome": "O leaves", "after_fs": 41, "steps_calculated": 42, "highest_rise_Å": 2.62, "drift_of_the_total_energy_%_of_the_kick": 0.3}], "tests_of_the_method": {"The frozen removal energy in r²SCAN on a shifted 2×2 mesh": {"eV": 5.89, "difference_eV": 0.36, "difference_%": 6.6}}, "structure": {"about": "In Å, with atoms counted from 0.", "cell": [[11.709, 0.0, 0.0], [4.018, 10.997, 0.0], [0.0, 0.0, 26.9]], "symbols": ["O", "O", "O", "O", "O", "O", "Sn", "Sn", "Sn", "Sn", "Sn", "Sn", "Sn", "Sn", "Sn", "Sn", "Sn", "Sn", "O", "O", "O", "O", "O", "O", "O", "O", "O", "O", "O", "O", "O", "O", "O", "O", "O", "O", "O", "O", "O", "O", "O", "O", "Sn", "Sn", "Sn", "Sn", "Sn", "Sn", "Sn", "Sn", "Sn", "Sn", "Sn", "Sn", "O", "O", "O", "O", "O", "O", "O", "O", "O", "O", "O", "O", "O", "O", "O", "O", "O", "O", "O", "O", "O", "O", "O", "O", "Sn", "Sn", "Sn", "Sn", "Sn", "Sn", "Sn", "Sn", "Sn", "Sn", "Sn", "Sn", "O", "O", "O", "O", "O", "O", "O", "O", "O", "O", "O", "O", "O", "O", "O", "O", "O", "O", "O", "O", "O", "O", "O", "O", "Sn", "Sn", "Sn", "Sn", "Sn", "Sn", "Sn", "Sn", "Sn", "Sn", "Sn", "Sn", "O", "O", "O", "O", "O", "O", "O", "O", "O", "O", "O", "O", "O", "O", "O", "O", "O", "O"], "positions": [[9.784, 2.749, 2.0], [12.405, 4.582, 2.0], [3.318, 6.415, 2.0], [5.939, 8.248, 2.0], [8.56, 10.081, 2.0], [7.163, 0.916, 2.0], [11.706, 0.0, 3.57], [2.619, 1.833, 3.57], [5.24, 3.666, 3.57], [7.861, 5.498, 3.57], [10.482, 7.331, 3.57], [13.104, 9.164, 3.57], [11.095, 3.666, 3.164], [13.716, 5.498, 3.164], [4.628, 7.331, 3.164], [7.25, 9.164, 3.164], [5.852, 0.0, 3.164], [8.474, 1.832, 3.164], [12.303, 1.937, 3.285], [3.216, 3.77, 3.285], [5.837, 5.603, 3.285], [8.458, 7.436, 3.285], [11.079, 9.269, 3.285], [9.682, 0.104, 3.285], [9.886, 5.394, 3.286], [12.507, 7.226, 3.286], [3.42, 9.059, 3.286], [6.041, 10.892, 3.286], [4.644, 1.728, 3.286], [7.265, 3.561, 3.286], [9.784, 2.749, 4.616], [12.405, 4.582, 4.616], [3.318, 6.415, 4.616], [5.939, 8.248, 4.616], [8.56, 10.08, 4.616], [7.163, 0.916, 4.616], [11.706, 0.0, 5.556], [2.619, 1.833, 5.556], [5.24, 3.666, 5.556], [7.861, 5.499, 5.556], [10.482, 7.332, 5.556], [13.103, 9.165, 5.556], [9.784, 2.749, 6.634], [12.405, 4.582, 6.634], [3.318, 6.415, 6.634], [5.939, 8.248, 6.634], [8.56, 10.081, 6.634], [7.163, 0.916, 6.634], [1.308, 0.916, 6.898], [3.93, 2.749, 6.898], [6.551, 4.582, 6.898], [9.172, 6.415, 6.898], [11.793, 8.248, 6.898], [14.414, 10.081, 6.898], [10.341, 4.743, 6.744], [12.962, 6.576, 6.744], [3.875, 8.409, 6.744], [6.496, 10.242, 6.744], [5.099, 1.077, 6.744], [7.72, 2.91, 6.744], [11.848, 2.589, 6.745], [2.76, 4.422, 6.745], [5.381, 6.254, 6.745], [8.002, 8.087, 6.745], [10.624, 9.92, 6.745], [9.226, 0.756, 6.745], [11.706, 0.0, 8.166], [2.619, 1.833, 8.166], [5.24, 3.666, 8.166], [7.861, 5.498, 8.166], [10.482, 7.331, 8.166], [13.104, 9.164, 8.166], [9.782, 2.748, 8.726], [12.404, 4.581, 8.726], [3.316, 6.414, 8.726], [5.937, 8.247, 8.726], [8.559, 10.08, 8.726], [7.161, 0.915, 8.726], [11.707, 0.0, 10.266], [2.62, 1.833, 10.267], [5.241, 3.666, 10.266], [7.862, 5.499, 10.267], [10.483, 7.332, 10.267], [13.104, 9.164, 10.266], [11.093, 3.665, 9.998], [13.714, 5.497, 9.998], [4.627, 7.33, 9.998], [7.248, 9.163, 9.998], [5.851, -0.001, 9.998], [8.472, 1.832, 9.998], [12.264, 1.993, 10.151], [3.177, 3.826, 10.151], [5.798, 5.659, 10.151], [8.419, 7.492, 10.151], [11.041, 9.325, 10.151], [9.643, 0.16, 10.151], [9.925, 5.338, 10.15], [12.547, 7.171, 10.15], [3.459, 9.004, 10.15], [6.08, 10.837, 10.149], [4.683, 1.673, 10.149], [7.304, 3.506, 10.15], [9.782, 2.749, 11.346], [12.404, 4.582, 11.346], [3.316, 6.415, 11.346], [5.937, 8.248, 11.346], [8.559, 10.081, 11.346], [7.161, 0.917, 11.346], [4.019, 10.996, 12.295], [2.622, 1.831, 12.295], [5.243, 3.664, 12.295], [7.864, 5.497, 12.295], [10.485, 7.331, 12.295], [13.106, 9.163, 12.295], [9.786, 2.749, 13.335], [12.407, 4.582, 13.335], [3.319, 6.415, 13.335], [5.941, 8.248, 13.336], [8.562, 10.081, 13.336], [7.164, 0.916, 13.336], [1.311, 0.917, 13.755], [3.931, 2.75, 13.755], [6.553, 4.582, 13.755], [9.174, 6.415, 13.755], [11.795, 8.248, 13.755], [14.416, 10.081, 13.755], [10.382, 4.688, 13.629], [13.003, 6.521, 13.629], [3.915, 8.354, 13.629], [6.537, 10.186, 13.629], [5.139, 1.022, 13.63], [7.76, 2.855, 13.629], [11.811, 2.644, 13.625], [2.724, 4.477, 13.625], [5.345, 6.309, 13.625], [7.966, 8.142, 13.625], [10.587, 9.975, 13.625], [9.19, 0.811, 13.625], [11.707, 0.002, 14.926], [2.62, 1.835, 14.926], [5.241, 3.668, 14.926], [7.862, 5.501, 14.926], [10.484, 7.334, 14.926], [13.105, 9.167, 14.926]], "held_atoms": [0, 1, 2, 3, 4, 5, 6, 7, 8, 9, 10, 11, 12, 13, 14, 15, 16, 17, 18, 19, 20, 21, 22, 23, 24, 25, 26, 27, 28, 29, 30, 31, 32, 33, 34, 35, 36, 37, 38, 39, 40, 41, 42, 43, 44, 45, 46, 47, 48, 49, 50, 51, 52, 53, 54, 55, 56, 57, 58, 59, 60, 61, 62, 63, 64, 65, 66, 67, 68, 69, 70, 71], "kicked_atoms": [138], "direction_of_the_kick": [-0.21, -0.367, 0.906], "moves_of_over_0.2_Å_by_the_end_of_the_trial_at_6.564_eV": {"O 108": [0.04, 0.02, 0.24], "Sn 120": [0.15, 0.1, -0.11], "Sn 125": [-0.17, -0.13, 0.09], "O 128": [0.04, 0.04, 0.31], "O 129": [-0.07, -0.02, 0.23], "O 132": [-0.04, -0.07, 0.22], "O 137": [0.07, 0.01, 0.3], "O 138": [-1.4, -2.27, 3.03]}}, "run_times": ["r²SCAN relaxation in VASP (144 atoms): 890 s on 32 vCPUs (AMD EPYC).", "single point in VASP (r²SCAN), 7 runs (143 to 144 atoms): 341 to 1,034 s each on 32 vCPUs (AMD EPYC, Intel Xeon).", "single points of a free atom or molecule in VASP, in several spin states (r²SCAN) (1 atoms): 37 s on 16 vCPUs (AMD EPYC).", "a leg of a r²SCAN trajectory in VASP, 22 runs (144 atoms): 2,677 to 8,662 s each on 32 vCPUs (AMD EPYC, Intel Xeon).", "single points in VASP (r²SCAN, r²SCAN+rVV10, PBEsol, RPBE), 2 runs (143 to 144 atoms): 352 to 433 s each on 32 vCPUs (AMD EPYC).", "single points of a free atom or molecule in VASP, in several spin states (r²SCAN, r²SCAN+rVV10, PBEsol, RPBE) (1 atoms): 45 s on 16 vCPUs (AMD EPYC).", "r²SCAN single point in VASP, with Bader's charges by critic2 (144 atoms): 361 s on 32 vCPUs (AMD EPYC).", "single points in VASP (r²SCAN, HSE06), 2 runs (143 to 144 atoms): 2,036 to 2,280 s each on 32 vCPUs (AMD EPYC, Intel Xeon).", "single points of a free atom or molecule in VASP, in several spin states (r²SCAN, HSE06) (1 atoms): 55 s on 16 vCPUs (AMD EPYC)."]}